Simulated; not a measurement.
{"formula": "Na3UI2Cl6", "space_group": "C2/m", "property": "band gap", "method": {"name": "HSE06, without phonons or spin–orbit coupling", "program": "dft", "known_error": "We have no test on such magnets, and in our tests on four magnetic dioxides of actinides HSE06 missed the measured gap by 0.3 eV on average."}, "notes": ["The least direct gap is taken within one spin.", "HSE06 with spin–orbit coupling isn't set up here for magnets.", "Spin–orbit coupling, which is left out, splits a partly filled f shell, and may change this gap markedly.", "Coordinates of k are in the reciprocal axes of the conventional cell.", "The remaining notes are on the crystal's structure and ground state.", "The ground state's moments on uranium are the spins alone, without the orbital moments that spin–orbit coupling brings. The real moments on uranium, and their order, may be quite different, or they may vanish.", "The ground state's two gaps alone don't show whether spin–orbit coupling has inverted the bands.", "r²SCAN+U can choose the wrong magnetic order, or give one to a crystal that really has none."], "caution": "The crystal's structure or ground state is in some doubt; see the notes after the results.", "values": {"band_gap_eV": 1.71, "gap_type": "between opposite spins", "valence_top_at": "Γ", "conduction_bottom_at": "zone-boundary point k = (1, 0, 0)", "least_direct_gap_eV": 1.75, "least_direct_gap_at": "zone-boundary point k = (0.5, 0.5, 0)", "band_gap_with_spin_orbit_eV": null, "sizes_of_the_largest_moments_within_atomic_spheres_μB": {"U": 1.08}}, "structure": {"cell": {"a": 15.099, "b": 8.409, "c": 6.08, "beta": 88.89}, "sites": [["Na", "2a", 0, 0, 0], ["Na", "4f", 0.25, 0.25, 0.5], ["U", "2d", 0, 0.5, 0.5], ["I", "4i", 0.1806, 0, 0.1942], ["Cl", "4i", 0.3582, 0, 0.7317], ["Cl", "8j", 0.0688, 0.2843, 0.7365]], "relaxed_in": "r²SCAN+U (U = 1 eV on uranium)", "starting_structure": "a calculated one from the Alexandria database"}, "ground_state": {"method": "r²SCAN+U", "program": "dft", "energy_above_hull_meV_per_atom": 85, "band_gap_eV": 0.9, "band_gap_with_spin_orbit_eV": 0.58, "magnetic_order": "ferromagnetic", "kind_of_order_is_decided_in_this_method": false}, "notes_on_the_results": {"notes": ["The valence top is in the minority spin, and the conduction bottom in the other.", "The remaining notes are on the crystal's structure and ground state.", "The magnetic order is undecided, since the lowest states are too close to rank with confidence."]}, "run_times": {"this_property": ["HSE06 single point with band energies, 2 runs (12 atoms, 30 k-points, bands at 5 k-points, spin-polarised): 7.3 to 7.8 min each on 16 vCPUs (Intel Xeon).", "PBEsol+U single point, 2 runs (12 atoms, 9 k-points, spin-polarised): 33 to 36 s each on 4 vCPUs (Intel Xeon).", "PBEsol+U search for the lowest filling of the orbitals (12 atoms, 9 k-points, spin-polarised, light settings): 81 s on 4 vCPUs (Intel Xeon).", "Together these used 4.2 vCPU-hours."]}}